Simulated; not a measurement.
{"formula": "RhPt", "space_group": "P4/mmm", "property": "electric field gradients and quadrupole couplings", "method": {"name": "r²SCAN", "program": "dft", "known_error": "These runs use's own PAW data, which differ from the ground state's."}, "notes": ["The gradients are for atoms at rest. Vzz is the tensor's principal value of largest size.", "Spin–orbit coupling is left out, which can move the gradients at and beside Pt. In our tests it moved some heavy elements' by next to nothing, and Bi's in Bi₂Se₃ by over half.", "We haven't compared a gradient at Pt with measurement, so the known error doesn't cover it."], "caution": "Some of these results are doubtful; see the notes after them.", "structure": {"cell": {"a": 2.739, "c": 3.863}, "sites": [["Rh", "1a", 0, 0, 0], ["Pt", "1d", 0.5, 0.5, 0.5]], "relaxed_in": "r²SCAN", "starting_structure": "a calculated one from the Alexandria database"}, "values": {"sites": {"Rh": {"Vzz_1e21_V_per_m2": -0.23, "asymmetry": 0.0}, "Pt": {"Vzz_1e21_V_per_m2": 0.9, "asymmetry": 0.0, "Vzz_axis": "along c"}}}, "ground_state": {"method": "r²SCAN", "program": "dft", "energy_above_hull_meV_per_atom": 10, "magnetic_order": "none"}, "notes_on_the_results": {"notes": ["At Pt, a coarser mesh of k-points changes the gradient by 6%.", "By Löwdin's projections in the DFT code, Pt's d orbitals hold 8.86 electrons, and dxy + dx²−y² − (dxz + dyz)/2 − dz² is −0.01, with z along the axis of Vzz. These counts move charge from anions to cations, so they compare only between sites with like neighbours, and to about 0.03 electron. A positive imbalance makes Vzz more positive, but uneven p orbitals, which aren't counted, often outweigh it.", "The gradient at Pt is what is left of large parts that cancel.", "At Rh, a coarser mesh of k-points may change the gradient by up to a quarter, or by 0.04 × 10²¹ V/m² where it is small.", "The remaining notes are on the crystal's structure and ground state.", "The crystal lies 10 meV per atom above another structure of this formula, one from Alexandria in space group I4_1/amd."]}, "run_times": {"this_property": ["r²SCAN single point with electric field gradients (2 atoms, 33,640 k-points): 87 s on 4 vCPUs (Intel Xeon).", "r²SCAN single point with electric field gradients on a coarser k-mesh as a check (2 atoms, 13,230 k-points): 16 s on 4 vCPUs (Intel Xeon).", "r²SCAN single point (2 atoms, 6,936 k-points): 10 s on 4 vCPUs (AMD EPYC).", "Together these used 7.5 vCPU-minutes."]}}